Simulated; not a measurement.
{"formula": "AgZrF5", "space_group": "Immm", "property": "electric field gradients and quadrupole couplings", "method": {"name": "r²SCAN", "program": "dft", "known_error": "In our tests on 74 crystals, 83 quadrupole couplings of various elements lay typically 10% from the measured ones, and within 25% four times in five, though small ones can be far off."}, "notes": ["The gradients are for atoms at rest. Vzz is the tensor's principal value of largest size. A coupling is the size of eQVzz/h, for the isotope's tabulated quadrupole moment Q (Stone, IAEA, INDC(NDS)-0833, 2021). A site's number counts its element's sites in the structure's order.", "The remaining notes are on the crystal's structure and ground state.", "r²SCAN puts Cu's and Ag's filled d levels too high, so such a compound's gap is typically 1 to 2 eV too narrow, and can close."], "values": {"sites": {"Ag": {"Vzz_1e21_V_per_m2": 7.63, "asymmetry": 0.64}, "Zr": {"Vzz_1e21_V_per_m2": 14.0, "asymmetry": 0.1, "Vzz_axis": "along a (towards a neighbouring F)", "isotope": "91Zr", "quadrupole_coupling_size_MHz": 59.4, "highest_NQR_line_MHz": 17.8}, "F1": {"Vzz_1e21_V_per_m2": 7.02, "asymmetry": 0.15}, "F2": {"Vzz_1e21_V_per_m2": -3.89, "asymmetry": 0.2}, "F3": {"Vzz_1e21_V_per_m2": 4.61, "asymmetry": 0.38}}}, "structure": {"cell": {"a": 4.164, "b": 6.968, "c": 8.608}, "sites": [["Ag", "2a", 0, 0, 0], ["Zr", "2c", 0.5, 0.5, 0], ["F", "2d", 0.5, 0, 0.5], ["F", "4h", 0, 0.2859, 0.5], ["F", "4i", 0, 0, 0.2701]], "relaxed_in": "r²SCAN", "starting_structure": "a calculated one from the Alexandria database"}, "ground_state": {"method": "r²SCAN", "program": "dft", "energy_above_hull_meV_per_atom": 90, "magnetic_order": "none"}, "notes_on_the_results": {"notes": ["The remaining notes are on the crystal's structure and ground state.", "The crystal's relaxation began in space group C2/c with 14 atoms in the primitive cell, and ended within 0.03 Å of the higher symmetry of space group Immm."]}, "run_times": {"this_property": ["r²SCAN single point with electric field gradients (7 atoms, 360 k-points): 7 s on 4 vCPUs (AMD EPYC)."]}}